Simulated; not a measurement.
{"formula": "MnTaO4", "space_group": "P2/c", "property": "Bader charges", "method": {"name": "r²SCAN+U (U = 1.7 eV on Mn), with Bader's analysis of the density", "program": "our DFT code", "known_error": "In our tests on over 100 crystals, our DFT code's and VASP's mean charges of an element differed by 0.01 e in the median, and by about 0.3 e at most, in perchlorates, where our DFT code's match a calculation with all the electrons."}, "notes": ["Sites are numbered by element in the order of the structure's list, and are given only where an element's atoms differ by 0.05 e or more.", "A Bader charge is not an oxidation state: in a salt it's usually smaller, and in an alloy it also counts how the atoms share the space.", "Our own script averages the atoms' charges, and gives any maximum of the density on a bond between two like atoms of a non-metal or metalloid to those atoms.", "The values leave out spin–orbit coupling.", "The remaining notes are on the crystal's structure and ground state.", "In our tests on oxides, the gap in r²SCAN with a U missed measured ones by 0.5 eV on average, and was about as often too wide as too narrow.", "r²SCAN+U can choose the wrong magnetic order, or give one to a crystal that really has none."], "caution": "The crystal's structure or ground state is in some doubt; see the notes after the results.", "structure": {"cell": {"a": 4.653, "b": 5.695, "c": 4.977, "beta": 92.21}, "sites": [["Mn", "2e", 0, 0.1575, 0.25], ["Ta", "2f", 0.5, 0.6681, 0.25], ["O", "4g", 0.2277, 0.124, 0.5714], ["O", "4g", 0.2779, 0.3866, 0.072]], "relaxed_in": "r²SCAN+U (U = 1.7 eV on Mn)", "starting_structure": "a calculated one from the Alexandria database"}, "values": {"mean_charges_e": {"Mn": 1.91, "Ta": 3.02, "O": -1.23}, "charges_of_unlike_sites_e": {"O1": -1.21, "O2": -1.26}, "mean_basin_volumes_Å3": {"Mn": 7.9, "Ta": 9.1, "O": 12.2}}, "ground_state": {"method": "r²SCAN+U", "program": "our DFT code", "energy_above_hull_meV_per_atom": 8, "magnetic_order": "antiferromagnetic"}, "notes_on_the_results": {"notes": ["The remaining notes are on the crystal's structure and ground state.", "The crystal lies 8 meV per atom above another structure of this formula, one from the Materials Project in space group P-1."]}, "run_times": {"this_property": ["Our DFT code, r²SCAN+U single point with Bader charges (24 atoms, 150 k-points, spin-polarised): 29 s on 16 vCPUs (AMD EPYC)."]}}